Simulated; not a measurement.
{"formula": "In5S8", "space_group": "F-43m", "property": "plasma frequency and Fermi velocity", "method": {"name": "r²SCAN", "program": "The DFT code and BoltzTraP2 26.3.1", "known_error": "In our tests on 28 metals, its plasma frequencies missed the measured ones by 13% in the median and were mostly too high, most of all in the magnets Fe and FeSn, at 1.7 and 2.6 times the measured."}, "notes": ["BoltzTraP2 interpolated the bands from 72 irreducible k-points. The sums over the Fermi surface are at 300 K, without spin–orbit coupling. The plasma frequency is Drude's, unscreened. All electrons are taken to have one mean free path λ, which isn't calculated. Correlations that make electrons heavier are left out.", "These are the figures of the magnetic order that is given, and can change much with that order."], "caution": "The crystal's structure or ground state is in some doubt; see the notes after the results.", "values": {"plasma_frequency_eV": 1.01, "rms_fermi_velocity_1e5_m_per_s": 1.3, "resistivity_times_mean_free_path_1e-16_ohm_m2": 68.8, "spin_polarisation_of_current_percent": -100}, "structure": {"cell": {"a": 10.748}, "sites": [["In", "4a", 0, 0, 0], ["In", "16e", 0.3821, 0.3821, 0.3821], ["S", "16e", 0.1341, 0.1341, 0.1341], ["S", "16e", 0.6221, 0.6221, 0.6221]], "relaxed_in": "r²SCAN", "starting_structure": "a calculated one from the Alexandria database"}, "ground_state": {"method": "r²SCAN", "program": "dft", "energy_above_hull_meV_per_atom": 94, "magnetic_order": "ferromagnetic"}, "notes_on_the_results": {"notes": ["The mean plasma frequency is 0.04 eV for the majority spin and 1.01 eV for the minority spin, which add in squares. In these sums the two spins have 0.00 and 0.55 states per eV and atom. With one relaxation time, the current's spin polarisation is 100%, in favour of the minority spin.", "The remaining notes are on the crystal's structure and ground state.", "DFT often gives a metal weak moments that the real one lacks, so this one's may not be real."]}, "run_times": {"this_property": ["r²SCAN single point with band energies, 5 runs (13 atoms, 7×7×7 k-mesh, spin-polarised): from 15 s (bands at 16 k-points) to 55 s (bands at 320 k-points) on 16 vCPUs (AMD EPYC), summing to 2.8 min.", "BoltzTraP2, band interpolation and Boltzmann transport, 3 runs (13 atoms, 16 bands): from 5 s (16 irreducible k-points) to 6 s (35 irreducible k-points) on 4 vCPUs (Intel Xeon), summing to 16 s.", "Together these used 46 vCPU-minutes."]}}